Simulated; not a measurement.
{"step": "Ti(N(CH3)2)3* → Ti(N(CH3)2)2* + N(CH3)2*", "face": "C54-TiSi₂(131)", "about": "Part of a network of reactions for the thermal atomic layer deposition of TiSi2 on itself. The slab was cut from the crystal at rev-vdW-DF2's lattice (a = 4.805, b = 8.267, c = 8.541 Å), and is 7.5 Å thick, with its lowest 50% of atoms held and Si and Ti outermost. In rev-vdW-DF2 its surface energy is 10% above that of the lowest face that was tried, (111), at chemical potentials midway between those of the film's equilibria with its two neighbouring solids. In rev-vdW-DF2's tests of this slab with Cl, CO and an adatom, a finer k-mesh than the energies' moved an energy of adsorption by up to 0.01 eV (0.8%), a wider cell (where the site was the same) by 0.008 eV (0.5%), and more held layers by 0.01 eV (0.7%), where the percentages are of those energies' mean size. By rev-vdW-DF2's static energies this ending would take up more Si even at the film's Si-poor limit, so a lone fragment here binds to a face that would probably be partly covered. The film is taken to be this form of the crystal, though it may grow in another, or be amorphous.", "method": "Plane-wave PAW DFT in our DFT code. rev-vdW-DF2 made the structures and vibrations, from starts that learned potentials proposed, and r²SCAN+rVV10, optB88-vdW and RPBE are single points on those structures. optB88-vdW is close kin to rev-vdW-DF2, so their agreement shows little, and RPBE has no dispersion, so it binds large fragments too weakly. A star marks what is adsorbed. Each fragment is alone in its cell on a clean face, where a film that grows is crowded and rough. Energies are electronic, with no zero-point energy unless they say so. The slab is Ti40Si80, with its lowest 60 atoms held, in a cell of 1.84 nm² by 25 Å, with a dipole correction. Its k-mesh is 2×2 shifted for structures and 3×3 for energies, which are extrapolated from a Gaussian smearing of 0.2 eV. Each energy had a search for lower electronic states. rev-vdW-DF2's also tested for a magnet, and the other methods have spin only where it found one. Wavenumbers are with the slab held still, so by the reduced mass the stretch of a bond to one of its atoms is too low, by up to about half where that atom is much the lighter. Reactants and products are each at their lowest found, and apart, from runs that aren't among those timed here. Atoms count as bonded within 1.22 times the sum of their covalent radii plus 0.1 Å, and hollows of different stacking aren't told apart.", "search": "The learned potential PET-MAD began 18 scans and 40 guesses with the bonds half made, and refined the lowest, which it also tried at 24 other places. Another learned potential climbed from 32 copies of the lowest tops. DFT tried 2 of the lowest paths, and a lower one may exist. Moves between sites and conformers are taken to be faster than the step. One calculator jumped between all these structures, which is the likely cause of any warning on its trajectory's energy.", "known_errors": ["Against 15 barriers of small molecules on Ru, Rh, Ir and NiAl, derived from measurements (three are those of functionals that match molecular beams, one of them RPBE), the mean absolute error was 0.41 eV (46% of the mean size) in rev-vdW-DF2, 0.50 (55%) in r²SCAN+rVV10, 0.35 (39%) in optB88-vdW and 0.16 (18%) in RPBE. On average rev-vdW-DF2 put the 7 from the gas 0.56 eV (77%) too low, the 5 splittings on the surface 0.29 eV (31%) too low and the 3 recombinations 0.28 eV (22%) too high. In rev-vdW-DF2, 29 differences between them of over 0.2 eV (0.87 on average) were 58% off, and 86% had the right sign. So rev-vdW-DF2 missed our pass mark (0.2 eV and 25%, with differences under 50% off and 85% right in sign). RPBE met it. Trends between faces are barely tested. No measured case had a halogen, a precursor or a large ligand, or was on Mo or a silicide.", "In all 26 whole reactions that were checked against tabulated enthalpies (of metal halides, carbonyls and RuO₄), all four methods put the way from the gaseous precursor to the film too far uphill, by a mean 1.6 to 1.9 eV a molecule (47% to 57% of the mean size). Their spread doesn't show this error, and how it's shared among the steps is unknown.", "A random 162 steps were searched again on PET-MAD alone, about three times as hard and from another seed. In rev-vdW-DF2 its top was over 0.1 eV lower (about 14% of a typical barrier) in 24, and that much higher in 11. Only 10 of the lower ones were converged saddles that lead to the products, and those were at most 0.5 eV lower.", "As a test of the program alone, VASP made r²SCAN+rVV10 single points on the same structures for 1099 steps of smaller fragments without spin. Its barriers differed from our DFT code's by a mean 0.004 eV (0.6% of their mean size), and by at most 0.03."], "outcome": "The top is a saddle that was converged on DFT's forces, with a negative curvature along its mode. DFT relaxations from its two sides gave the structures before and after it. Those could stop at 0.05 eV/Å, so either may be a shelf and no true minimum.", "top_above_the_reactants_eV": {"rev-vdW-DF2": 1.09, "r²SCAN+rVV10": 1.2, "optB88-vdW": 1.05, "RPBE": 1.05, "range": "0.15 eV, 14% of their mean size (0.15 eV without RPBE)"}, "reaction_energy_eV": {"rev-vdW-DF2": -0.16, "r²SCAN+rVV10": -0.09, "optB88-vdW": -0.15, "RPBE": -0.3, "range": "0.21 eV, 120% of their mean size (0.07 eV without RPBE)", "signs": "agree"}, "rates": {"about": "By transition-state theory, at kT/h over the highest in free energy of the top and the two sides, with no tunnelling, diffusion or count of equivalent paths. Where two fragments meet, a constant is per site, and is to be multiplied by both coverages. The adsorbate's atoms vibrate harmonically on a rigid slab, with imaginary modes and those under 50 cm⁻¹ raised to that, which understates the entropy of what is loosely bound.", "°C": [200, 300, 400], "forward": {"rev-vdW-DF2_zero_point_change_to_the_top_eV": 0.0, "rev-vdW-DF2_prefactor_over_the_top_at_300_°C_per_s": "3.3e+12", "log10_rate_constant_per_s": {"rev-vdW-DF2": [0.9, 3.0, 4.4], "r²SCAN+rVV10": [-0.2, 2.0, 3.6], "optB88-vdW": [1.4, 3.3, 4.7], "RPBE": [1.3, 3.3, 4.7], "range": [1.6, 1.3, 1.1], "range_without_RPBE": [1.6, 1.3, 1.1]}}, "backward": {"rev-vdW-DF2_zero_point_change_to_the_top_eV": 0.06, "rev-vdW-DF2_prefactor_over_the_top_at_300_°C_per_s": "1.0e+11", "log10_rate_constant_per_s": {"rev-vdW-DF2": [-2.8, -0.5, 1.2], "r²SCAN+rVV10": [-3.3, -0.9, 0.9], "optB88-vdW": [-2.3, 0.0, 1.6], "RPBE": [-4.0, -1.4, 0.4], "range": [1.7, 1.4, 1.2], "range_without_RPBE": [1.0, 0.9, 0.7]}}}, "in_rev-vdW-DF2": {"apart": {"Ti(N(CH3)2)3*": "Ti to 3 Si and 2 Ti; C to 1 Ti; H to 1 Ti; N to 1 Ti (×2)", "Ti(N(CH3)2)2*": "Ti to 3 Si and 2 Ti; N to 1 Ti (×2)", "N(CH3)2*": "N to 1 Ti"}, "along_the_path": {"before": {"eV_against_the_top_on_the_structures_mesh": -0.09, "parting_Ti1–N6_Å": 2.3, "bonded": "Ti to 3 Si and 2 Ti; N to 1 Si; N to 1 Ti (×2)"}, "top": {"eV_against_the_top_on_the_structures_mesh": 0.0, "parting_Ti1–N6_Å": 2.89, "bonded": "Ti to 3 Si and 2 Ti; N to 1 Si; N to 1 Ti (×2)"}, "after": {"eV_against_the_top_on_the_structures_mesh": -0.83, "parting_Ti1–N6_Å": 5.63, "bonded": "Ti to 3 Si and 2 Ti; N to 1 Si and 1 Ti; N to 1 Ti (×2)"}}, "at_the_top": {"bonds_to_the_slab_Å": {"Ti1–Si(s)": [2.55, 2.63, 2.71], "Ti1–Ti(s)": [3.0, 3.0], "N6–Si(s)": [1.92], "N15–Ti(s)": [2.17], "N24–Ti(s)": [2.14]}, "own_bonds_Å": {"C2–N6": 1.47, "N6–C7": 1.47, "Ti1–N15": 2.12, "C11–N15": 1.48, "N15–C16": 1.48, "Ti1–N24": 2.12, "C20–N24": 1.48, "N24–C25": 1.48}, "bader_charge_e": -0.49, "bader_charges_e": {"Ti1": 1.48, "C2": 0.3, "N6": -1.3, "C7": 0.3, "C11": 0.29, "N15": -1.19, "C16": 0.28, "C20": 0.29, "N24": -1.18, "C25": 0.28}, "work_function_eV": {"clean": 4.37, "with_it": 3.56}, "d_band_centre_of_the_bonded_atoms_when_clean_eV": 0.96, "largest_move_of_a_slab_atom_Å": 0.31, "wavenumbers_cm-1": "48i 60 76 88 93 101 114 148 168 171 185 196 202 210 225 230 241 263 268 281 286 289 311 316 370 380 387 465 477 484 871 873 879 1006 1009 1009 1062 1065 1066 1073 1076 1103 1113 1116 1117 1182 1188 1192 1373 1381 1383 1397 1399 1404 1408 1409 1411 1427 1430 1434 1434 1437 1442 1446 1450 1455 2857 2857 2860 2864 2866 2868 2917 2917 2921 2925 2926 2929 2962 2979 3000 3015 3023 3032", "structure_Å": "Ti1 0.00 0.00 1.55; C2 -3.37 -0.71 2.79; H3 -2.80 -0.81 3.72; H4 -4.43 -0.54 3.06; H5 -3.31 -1.65 2.22; N6 -2.83 0.41 1.98; C7 -3.01 1.65 2.76; H8 -2.45 1.60 3.71; H9 -4.07 1.82 3.00; H10 -2.65 2.52 2.18; C11 -0.58 -2.76 2.95; H12 -0.24 -3.80 3.08; H13 -1.54 -2.78 2.42; H14 -0.74 -2.32 3.96; N15 0.42 -1.97 2.19; C16 1.65 -1.96 3.01; H17 1.47 -1.53 4.01; H18 2.45 -1.39 2.52; H19 2.03 -2.99 3.16; C20 2.36 1.38 2.91; H21 2.12 0.96 3.91; H22 2.96 2.29 3.06; H23 2.99 0.66 2.36; N24 1.13 1.69 2.15; C25 0.37 2.71 2.91; H26 0.09 2.33 3.92; H27 -0.54 3.00 2.37; H28 0.99 3.62 3.06; Si(s) 1.55 -0.26 -0.56; Si(s) -1.30 -1.09 -0.56; Si(s) -1.15 1.45 -0.21; Ti(s) 1.42 2.20 0.09; Ti(s) 0.66 -2.55 0.11; Si(s) -3.66 0.50 0.25"}}, "notes": ["Whatever has over nine atoms other than H is in a wider cell than the rest. Each energy is taken against its own cell's clean slab."], "run_times": ["a search for a fragment's poses with the learned potential PET-MAD (148 atoms): 1,469 s on 16 vCPUs (Intel Xeon).", "a search for a step's saddles with the learned potential PET-MAD (148 atoms): 2,664 s on 16 vCPUs (AMD EPYC).", "rev-vdW-DF2 search for a saddle and its ends in our DFT code, with the learned potential PET-MAD choosing the steps (148 atoms): 3,473 s on 16 vCPUs (Intel Xeon).", "rev-vdW-DF2 relaxation of a slab in our DFT code (120 atoms): 102 s on 16 vCPUs (AMD EPYC).", "rev-vdW-DF2 single point on a slab in our DFT code, with a search for lower electronic states, 3 runs (120 to 148 atoms): 82 to 569 s each on 16 vCPUs (AMD EPYC, Intel Xeon).", "r²SCAN+rVV10 single point on a slab in our DFT code, with a search for lower electronic states, 2 runs (120 to 148 atoms): 370 to 658 s each on 16 vCPUs (AMD EPYC, Intel Xeon).", "optB88-vdW single point on a slab in our DFT code, with a search for lower electronic states, 2 runs (120 to 148 atoms): 170 to 191 s each on 16 vCPUs (Intel Xeon).", "RPBE single point on a slab in our DFT code, with a search for lower electronic states, 2 runs (120 to 148 atoms): 67 to 157 s each on 16 vCPUs (AMD EPYC, Intel Xeon).", "searches for saddles and their ends with a learned potential, and not DFT (148 atoms): 36 s on one shared H100.", "rev-vdW-DF2 force constants of an adsorbate by finite differences in our DFT code, 5 runs (148 atoms): 969 to 2,287 s each on 16 vCPUs (AMD EPYC, Intel Xeon)."]}